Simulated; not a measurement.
{"formula": "Cu5SnO4(BO3)2", "space_group": "P2_1/c", "property": "Bader charges", "method": {"name": "r²SCAN+U (U = 3 eV on Cu), with Bader's analysis of the density", "program": "our DFT code", "known_error": "In our tests on over 100 crystals, our DFT code's and VASP's mean charges of an element differed by 0.01 e in the median, and by about 0.3 e at most, in perchlorates, where our DFT code's match a calculation with all the electrons."}, "notes": ["Sites are numbered by element in the order of the structure's list, and are given only where an element's atoms differ by 0.05 e or more.", "A Bader charge is not an oxidation state: in a salt it's usually smaller, and in an alloy it also counts how the atoms share the space.", "Our own script averages the atoms' charges, and gives any maximum of the density on a bond between two like atoms of a non-metal or metalloid to those atoms.", "The values leave out spin–orbit coupling.", "The remaining notes are on the crystal's structure and ground state.", "In our tests on ten oxides and oxychlorides of divalent Cu, the gap in r²SCAN with a U missed measured ones by 0.4 eV on average, and was from 1.0 too narrow to 0.4 too wide.", "r²SCAN+U can choose the wrong magnetic order, or give one to a crystal that really has none."], "caution": "The crystal's structure or ground state is in some doubt; see the notes after the results.", "values": {"mean_charges_e": {"Cu": 1.24, "Sn": 2.57, "B": 2.41, "O": -1.36}, "charges_of_unlike_sites_e": {"O1": -1.2, "O2": -1.21, "O3": -1.44, "O4": -1.45, "O5": -1.43, "O6": -1.46, "O7": -1.47, "O8": -1.48, "O9": -1.22, "O10": -1.22}, "mean_basin_volumes_Å3": {"Cu": 9.6, "Sn": 9.8, "B": 1.6, "O": 12.4}}, "structure": {"cell": {"a": 6.369, "b": 9.556, "c": 12.185, "beta": 93.67}, "sites": [["Cu", "2a", 0, 0, 0], ["Cu", "2b", 0.5, 0, 0], ["Cu", "4e", 0.0221, -0.0006, 0.2806], ["Cu", "4e", 0.2123, 0.7324, 0.6233], ["Cu", "4e", 0.2564, 0.5188, 1.0002], ["Cu", "4e", 0.4658, 0.5222, 0.2245], ["Sn", "4e", 0.2841, 0.2359, 0.8776], ["B", "4e", 0.1893, 0.7238, 0.3668], ["B", "4e", 0.309, 0.2462, 0.1299], ["O", "4e", 0.021, 0.1051, 0.8553], ["O", "4e", 0.0853, 0.1088, 0.4131], ["O", "4e", 0.1702, 0.6568, 0.2662], ["O", "4e", 0.186, 0.6513, 0.4647], ["O", "4e", 0.2188, 0.6336, 0.8667], ["O", "4e", 0.2861, 0.112, 0.6296], ["O", "4e", 0.318, 0.1722, 0.2271], ["O", "4e", 0.317, 0.1655, 0.037], ["O", "4e", 0.4402, 0.6374, 0.0937], ["O", "4e", 0.506, 0.5817, 0.6441]], "relaxed_in": "r²SCAN+U (U = 3 eV on Cu)", "starting_structure": "a calculated one from the Open Quantum Materials Database"}, "ground_state": {"method": "r²SCAN+U", "program": "our DFT code", "energy_above_hull_meV_per_atom": 22, "magnetic_order": "ferrimagnetic", "kind_of_order_is_decided_in_this_method": false}, "notes_on_the_results": {"notes": ["The remaining notes are on the crystal's structure and ground state.", "The magnetic order is undecided, since the lowest states are too close to rank with confidence."]}, "run_times": {"this_property": ["Our DFT code, r²SCAN+U single point with Bader charges (72 atoms, 60 k-points, spin-polarised): 6.4 min on 16 vCPUs (AMD EPYC)."]}}